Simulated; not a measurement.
{"formula": "MgSO3", "space_group": "P2_1/c", "property": "band gap", "method": {"name": "HSE06, without phonons or spin–orbit coupling, but for the values that name the coupling", "program": "dft"}, "notes": ["HSE06's band edges were sought on its k-mesh, at points where the ground state's bands lie at or near their edges, and where its own levels pointed to a narrower gap. So a place that symmetry doesn't fix is usually taken from those bands, and is only rough.", "Coordinates of k are in the reciprocal axes of the conventional cell."], "caution": "The crystal's structure or ground state is in some doubt; see the notes after the results.", "values": {"band_gap_eV": 6.45, "gap_type": "direct", "valence_top_at": "near k = (0, 0.22, 0)", "conduction_bottom_at": "near k = (0, 0.22, 0)", "least_direct_gap_eV": 6.45, "band_gap_with_spin_orbit_eV": 6.45}, "structure": {"cell": {"a": 5.277, "b": 11.955, "c": 8.05, "beta": 100.6}, "sites": [["Mg", "4e", 0.1046, 0.2458, 0.1597], ["Mg", "4e", 0.3396, 0.5779, 0.1162], ["S", "4e", 0.0761, 0.5182, 0.7426], ["S", "4e", 0.5076, 0.1764, -0.0053], ["O", "4e", 0.0428, 0.5996, 0.2595], ["O", "4e", 0.1078, 0.0805, 0.6597], ["O", "4e", 0.2547, 0.2395, 0.925], ["O", "4e", 0.3272, 0.5131, 0.8732], ["O", "4e", 0.2772, 0.7338, 0.9907], ["O", "4e", 0.4604, 0.161, 0.1766]], "relaxed_in": "r²SCAN", "starting_structure": "a calculated one from the Alexandria database"}, "ground_state": {"method": "r²SCAN", "program": "dft", "energy_above_hull_meV_per_atom": 91, "band_gap_eV": 5.34, "magnetic_order": "none"}, "notes_on_the_results": {"notes": ["The valence bands are as high at Γ, to within 0.01 eV.", "Spin–orbit coupling doesn't change the gap in r²SCAN on this structure, and so is taken not to change HSE06's.", "The remaining notes are on the crystal's structure and ground state.", "The crystal's relaxation moved far from the starting structure.", "Another structure of this formula, one from the Materials Project in space group R-3, lies 15 meV per atom below the crystal."], "on_the_method": {"known_error": "In our tests on 19 crystals other than halides to which it gave over 6 eV, HSE06 missed the measured gap, mostly an edge of absorption, by 0.65 eV on average, and was usually too narrow."}}, "run_times": {"this_property": ["HSE06 single point with band energies (40 atoms, 12 k-points, bands at 8 k-points): 82 s on 16 vCPUs (Intel Xeon).", "r²SCAN+SOC single point with band energies (40 atoms, 24 k-points, with a search for the band edges over many further k-points): 38 s on 16 vCPUs (Intel Xeon).", "Together these used 32 vCPU-minutes.", "Of these, the runs added for a study of the band edges with spin–orbit coupling (methods run: r²SCAN+SOC) used 10 vCPU-minutes.", "A calculation may also rest on runs that weren't added for it."]}}